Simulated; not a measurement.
{"formula": "Ba2Cu2NpS5", "space_group": "C2/m", "property": "effective masses", "method": {"name": "r²SCAN without spin–orbit coupling or phonons, as the bare bands' conductivity masses, averaged over each edge's carriers at 300 K", "program": "The DFT code and BoltzTraP2 26.3.1", "known_error": "We have no test on magnets or on bands as narrow as its electrons', whose masses depend strongly on the functional, and whose real carriers often hop as small polarons."}, "notes": ["A carrier's mass is the harmonic mean over directions.", "The distance to the next band is the least at one k-point, among the states within 0.1 eV of the edge.", "The moments are held in their order, which a real crystal may have lost at 300 K. Another order, even of nearly the same energy, can halve or double a heavy mass.", "Values are capped at 50 mₑ. A heavier mass is only rough, and the interpolation's noise can make it far too light.", "In reality an actinide's 5f bands are much changed by spin–orbit coupling and by correlation, which are left out, so the figures for any edge that is made of them are only a rough guide.", "The remaining notes are on the crystal's structure and ground state.", "A partly filled 5f shell has several states in r²SCAN, and a calculation can end in one that is up to 0.1 eV per atom above the lowest, with another gap and another ranking of the magnetic orders.", "The ground state's moments on neptunium are the spins alone, without the orbital moments that spin–orbit coupling brings. The real moments on neptunium, and their order, may be quite different, or they may vanish.", "r²SCAN puts the filled 5f levels of neptunium too high and the empty ones too low, so the real gap may be much wider than r²SCAN's.", "With spin–orbit coupling a gap in r²SCAN is usually too narrow, so it needn't be nearer the real one than the gap without.", "r²SCAN can choose the wrong magnetic order, or give one to a crystal that really has none."], "caution": "Some of these results are doubtful; see the notes after them.", "values": {"electron_mass_mₑ": 7.8, "electron_masses_by_direction_mₑ": {"along b": 3.4, "at 18° from the normal to the ab plane": 11, "at 18° from a": "over 50"}, "electron_density_of_states_mass_mₑ": 7.8, "effective_density_of_conduction_states_at_300_K_per_cm3": 5.4e+20, "distance_to_the_next_conduction_band_of_its_spin_eV": 0.03, "hole_mass_mₑ": 1.3, "hole_masses_by_direction_mₑ": {"along b": 0.61, "at 2° from a": 2.0, "at 2° from the normal to the ab plane": 5.8}, "hole_density_of_states_mass_mₑ": 1.6, "effective_density_of_valence_states_at_300_K_per_cm3": 5.1e+19, "distance_to_the_next_valence_band_of_its_spin_eV": 0.03}, "structure": {"cell": {"a": 13.639, "b": 4.076, "c": 9.35, "beta": 115.97}, "sites": [["Ba", "4i", 0.1769, 0, 0.6986], ["Cu", "4i", 0.4472, 0, 0.7025], ["Np", "2a", 0, 0, 0], ["S", "2d", 0, 0.5, 0.5], ["S", "4i", 0.1432, 0, 0.3071], ["S", "4i", 0.3891, 0, 0.0649]], "relaxed_in": "r²SCAN", "starting_structure": "a calculated one, made by putting other elements into a structure from the Materials Project or the Crystallography Open Database and relaxing it with the learned potential PET-OMat"}, "ground_state": {"method": "r²SCAN", "program": "dft", "energy_above_hull_meV_per_atom": 0, "magnetic_order": "antiferromagnetic", "kind_of_order_is_decided_in_this_method": false}, "notes_on_the_results": {"notes": ["Spin–orbit coupling, which is left out, takes much of r²SCAN's gap, so the real masses may be far from these, and even several times lighter.", "Electrons: 3.40 mₑ along b, 11.2 at 18° from the normal to the ab plane and 700 at 18° from a, with a harmonic mean of 7.80. Their density-of-states mass, with all bands and valleys, is 7.77 mₑ. At the edge's own wavevector, the next band of its spin lies 0.12 eV higher. Among the states within 0.1 eV of the edge, that vertical distance falls to about 0.03 eV.", "The gap of these bands, 0.72 eV, is well under HSE06's, 1.59, so their edges may be other states than the real ones, or have other shapes.", "The magnetic cell is twice as large as the crystal's primitive cell. That folds the bands, so the next band can be the same one, brought from another wavevector.", "The remaining notes are on the crystal's structure and ground state.", "The magnetic order is undecided, since the lowest states are too close to rank with confidence.", "The gap depends on the order: in r²SCAN and on the same k-points, another state, with a net moment of 3.0 μB per formula unit, has a gap that is 0.07 eV narrower."]}, "run_times": {"this_property": ["r²SCAN single point with band energies, 5 runs (20 atoms, 96 k-points, spin-polarised): from 86 s (bands at 36 k-points) to 2.8 min (bands at 320 k-points) on 16 vCPUs, summing to 12 min.", "BoltzTraP2, band interpolation and Boltzmann transport (20 atoms, 16 bands, 442 irreducible k-points): 7 s on 4 vCPUs (Intel Xeon).", "Together these used 3.1 vCPU-hours."]}}